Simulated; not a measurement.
{"formula": "CuMnIO6", "space_group": "P4_2nm", "property": "altermagnetism and spin splitting", "method": {"name": "r²SCAN", "program": "dft", "known_error": "Its classing of a given order agreed with a second analysis for all 137 antiferromagnets in our tests, and r²SCAN overstated the largest splitting by 40% in the one metal that we set against photoemission (Yang et al., arXiv:2405.12575)."}, "notes": ["In the calculated order, spins are parallel out to 2.94 Å, and opposed in all of the Cu–Mn pairs at 3.62 Å and in none of the Cu–Cu pairs at 4.66 Å. The real crystal's pattern can be another.", "The remaining notes are on the crystal's structure and ground state.", "r²SCAN can choose the wrong magnetic order, or give one to a crystal that really has none."], "caution": "The crystal's structure or ground state is in some doubt; see the notes after the results.", "values": {"is_altermagnet": true, "largest_spin_moment_within_a_sphere_μB": 3.19, "wave_type": "d", "mean_splitting_in_the_top_1_eV_of_filled_states_eV": 0.046, "mean_splitting_in_the_bottom_1_eV_of_empty_states_eV": 0.063, "largest_splitting_in_those_filled_states_eV": 0.512, "is_clearly_below_other_sorts_of_order": true, "best_other_order_less_best_altermagnet_meV_per_magnetic_atom": 9.9}, "structure": {"cell": {"a": 4.663, "c": 8.899}, "sites": [["Cu", "2a", 0, 0, 0], ["Mn", "2a", 0, 0, 0.3308], ["I", "2a", 0, 0, 0.6669], ["O", "4c", 0.185, 0.185, 0.5004], ["O", "4c", 0.1925, 0.1925, 0.8256], ["O", "4c", 0.2058, 0.2058, 0.1693]], "relaxed_in": "r²SCAN", "starting_structure": "a calculated one from the Alexandria database"}, "ground_state": {"method": "r²SCAN", "program": "dft", "energy_above_hull_meV_per_atom": 95, "magnetic_order": "antiferromagnetic"}, "notes_on_the_results": {"notes": ["It is an altermagnet, of d-wave type. No translation or inversion takes one spin's atoms to the other's, but a fourfold screw rotation does. So the two spins' bands are split, with a sign that changes across two surfaces through Γ. Of the orders that were searched, the best that isn't an altermagnet lies 16 meV per Cu or Mn atom higher. That compares the best order of each sort on the structure and k-points of the search's rougher runs, and so leaves out what each gains by relaxing. An order that alternates from cell to cell is no altermagnet. For each of the 5 distinct ways to double the cell, the one that is most like this order was also run, with no atom moved from this order's own relaxed structure. The lowest of those, which alternates across the (001) planes, lies 9.9 meV per Cu or Mn atom higher. The energy that is given for the best other order counts the lowest of the doubled cells too.", "The splittings leave out spin–orbit coupling, and are between each band and the same band of the other spin at its k-point. A mean splitting is over a mesh of 1,009 k-points that is skewed to keep off the planes where symmetry allows no splitting. The largest splitting found in the top 1 eV of the filled states is 0.51 eV, between −1.37 and −0.86 eV from the valence top, at a point near k = (0.23, 0.22, 0.48). Bands are paired in order of energy, which understates a splitting where they cross. Here k is in the reciprocal axes of the conventional cell.", "The remaining notes are on the crystal's structure and ground state.", "Without a U, the gap in r²SCAN of a compound with moments on an open d shell can be several times too narrow."]}, "run_times": {"this_property": ["r²SCAN single point with band energies (18 atoms, 192 k-points, bands at 504 k-points, spin-polarised): 2.5 min on 16 vCPUs (Intel Xeon).", "r²SCAN single point (18 atoms, 128 k-points, spin-polarised): 83 s on 4 vCPUs (Intel Xeon).", "r²SCAN single point, 5 runs (36 atoms, 64 k-points, spin-polarised): 26 to 97 s each on 16 vCPUs (Intel Xeon), summing to 5.3 min.", "Together these used 2.2 vCPU-hours."]}}